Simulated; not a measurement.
{"formula": "NaCo(CO3)2", "space_group": "R-3", "property": "Bader charges", "method": {"name": "r²SCAN+U (U = 2.3 eV on Co), with Bader's analysis of the density", "program": "our DFT code", "known_error": "In our tests on over 100 crystals, our DFT code's and VASP's mean charges of an element differed by 0.01 e in the median, and by about 0.3 e at most, in perchlorates, where our DFT code's match a calculation with all the electrons."}, "notes": ["A Bader charge is not an oxidation state: in a salt it's usually smaller, and in an alloy it also counts how the atoms share the space.", "Our own script averages the atoms' charges, and gives any maximum of the density on a bond between two like atoms of a non-metal or metalloid to those atoms.", "The remaining notes are on the crystal's structure and ground state.", "In a compound of low-spin Fe, Co or Ni without moments, the gap in r²SCAN+U can be too wide as well as too narrow."], "caution": "The crystal's structure or ground state is in some doubt; see the notes after the results.", "structure": {"cell": {"a": 4.596, "c": 15.892}, "sites": [["Na", "3a", 0, 0, 0], ["Co", "3b", 0, 0, 0.5], ["C", "6c", 0, 0, 0.2341], ["O", "18f", 0.0333, 0.2943, 0.2366]], "relaxed_in": "r²SCAN+U (U = 2.3 eV on Co)", "starting_structure": "a calculated one from the Alexandria database"}, "values": {"mean_charges_e": {"Na": 0.9, "Co": 1.64, "C": 2.38, "O": -1.22}, "mean_basin_volumes_Å3": {"Na": 8.0, "Co": 7.3, "C": 3.0, "O": 12.6}}, "ground_state": {"method": "r²SCAN+U", "program": "our DFT code", "energy_above_hull_meV_per_atom": 0, "magnetic_order": "none"}, "notes_on_the_results": {"notes": ["The remaining notes are on the crystal's structure and ground state.", "It has no moments but a trace, of 0.07 μB. Its two spins still fill differently shaped orbitals. That is a mixture of low and high spin, which this method can give near a spin crossover, and which may not be real."]}, "run_times": {"this_property": ["Our DFT code, r²SCAN+U single point with Bader charges (10 atoms, 448 k-points, spin-polarised): 32 s on 16 vCPUs (Intel Xeon)."]}}